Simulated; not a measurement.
{"material": "amorphous Sb₂₇In₉Se₅₄S₁₀", "nominal_atomic_percent": {"In": 9.0, "S": 10.0, "Sb": 27.0, "Se": 54.0}, "how_its_cells_were_made": "A learned potential (a NEP) cooled 6 melts of about 100 atoms (starting temperature 1200 K) at 2.1 K/ps, under 0.3 GPa, and another, PET-MAD, annealed them. VASP, in r²SCAN+rVV10 without spin, then relaxed each glass's atoms and volume at 0 K. The melts were cooled under a load, which was chosen to bring six trial glasses near their measured densities. So fast a quench leaves more disorder than a real glass has, and the composition may really crystallise or unmix.", "cell": "Number 1 of 4. One cell's values scatter about the glass's.", "atoms_in_the_cell": {"In": 9, "S": 10, "Sb": 27, "Se": 54}, "structure": {"method": "A learned potential's quench, last relaxed in r²SCAN+rVV10 by our DFT code.", "cubic_cell_side_angstrom": 14.297, "positions_angstrom": {"In": [[1.13, 7.48, 4.47], [4.37, 5.76, 3.94], [3.44, 14.01, 7.88], [4.0, 7.84, 7.07], [0.48, 1.74, 9.76], [2.05, 13.12, 0.64], [1.08, 12.07, 10.64], [1.79, 4.21, 6.57], [13.55, 1.23, 6.25]], "S": [[3.91, 2.45, 13.9], [7.34, 13.76, 1.02], [5.85, 13.59, 7.17], [6.11, 6.43, 2.2], [8.91, 7.53, 4.46], [2.69, 12.05, 6.3], [12.51, 13.73, 2.89], [7.59, 10.2, 1.79], [1.42, 6.81, 7.05], [7.94, 0.6, 4.3]], "Sb": [[7.62, 2.52, 10.92], [4.97, 8.41, 13.99], [7.37, 4.33, 2.5], [4.1, 0.22, 11.8], [9.56, 3.88, 8.06], [5.82, 1.37, 5.23], [10.72, 4.09, 14.17], [12.29, 7.34, 1.62], [10.07, 1.84, 4.67], [9.03, 10.24, 7.57], [12.74, 13.8, 12.71], [2.31, 13.57, 4.24], [10.11, 7.98, 13.03], [2.24, 8.7, 10.8], [11.57, 13.13, 9.01], [8.97, 12.21, 2.06], [11.14, 8.57, 4.98], [5.19, 11.64, 5.82], [13.32, 1.64, 2.04], [5.36, 4.51, 13.52], [7.27, 9.25, 4.08], [6.41, 8.48, 10.51], [14.12, 10.57, 2.93], [8.99, 0.27, 13.77], [10.31, 7.4, 9.3], [13.85, 8.14, 8.06], [1.66, 3.36, 13.87]], "Se": [[5.53, 9.85, 7.81], [7.53, 3.3, 0.04], [13.67, 13.21, 4.68], [3.1, 1.89, 9.27], [1.39, 4.11, 11.29], [10.52, 5.85, 11.48], [0.61, 8.28, 1.87], [8.16, 11.9, 9.36], [2.19, 1.26, 5.93], [6.94, 7.17, 12.83], [5.17, 3.2, 3.15], [12.59, 8.45, 13.6], [5.59, 4.05, 10.98], [2.18, 5.73, 0.6], [3.81, 7.0, 9.71], [13.18, 2.9, 4.22], [1.82, 4.91, 3.99], [4.16, 3.92, 7.55], [12.28, 6.41, 4.1], [13.49, 5.12, 11.45], [14.19, 9.64, 5.34], [10.41, 1.85, 1.31], [5.43, 5.67, 6.39], [1.56, 10.16, 8.77], [4.31, 12.91, 13.84], [6.72, 0.12, 11.48], [14.08, 11.92, 0.0], [10.22, 12.25, 14.03], [12.95, 4.76, 1.05], [10.95, 0.99, 6.98], [14.1, 13.67, 8.37], [7.5, 2.31, 8.36], [14.08, 7.49, 10.59], [8.24, 6.17, 8.44], [1.67, 0.96, 2.18], [11.57, 11.03, 7.5], [9.7, 6.78, 1.01], [11.34, 9.7, 2.6], [4.9, 10.04, 11.97], [4.84, 13.85, 3.59], [0.9, 0.21, 12.03], [8.53, 10.22, 10.99], [13.94, 3.4, 7.82], [2.53, 11.4, 2.66], [12.69, 2.91, 12.63], [3.67, 12.51, 10.07], [12.0, 1.66, 10.74], [3.63, 8.37, 4.45], [3.16, 6.66, 12.94], [8.37, 11.36, 5.32], [9.14, 4.12, 5.53], [1.14, 10.53, 12.85], [11.87, 6.3, 7.57], [12.54, 11.77, 11.1]]}}, "density": {"method": "The volume that VASP's r²SCAN+rVV10 gave after the learned potential's quench.", "known_error": "It was about 4% under the measured density in 32 chalcogenide glasses and films.", "g_per_cm3": 5.06}, "thermal_conductivity": {"method": "Calculated by the harmonic theory of Allen and Feldman, in r²SCAN+rVV10 without spin, by our plane-wave PAW DFT code. That relaxed the cell's atoms again at its volume, to 0.003 eV/Å, and found its force constants by perturbation theory, at 300 eV and Γ. They were interpolated to 4×4×4 wavevectors. The long-ranged forces of the Born charges are left out in this cell, where the filled and empty levels at that k-point, which may be a defect's, lie within 0.5 eV, and the levels there are smeared by 0.05 eV. A mode's diffusivity sums its couplings to the others by the heat flux, and we gave that sum's delta function a Gaussian's standard deviation of 0.37 meV, which is four spacings of the lower half of the modes. The modes have Bose–Einstein statistics, and the structure is frozen at every temperature. Anharmonicity, the long free paths of sound waves, any electrons' heat and a film's interfaces are left out.", "known_error": "It usually reads low, and it failed its check on changes. For about 35 chalcogenide glasses and films at room temperature, it gave a median of about 0.75 of the measured value, and 0.6 to 1.15 for eight in ten. Most bulk selenides read about 0.7, as did Ge₂Sb₂Te₅, the best-measured film, while one laboratory's films and two Te-rich glasses mostly read high. It followed the changes among bulk Ge–Ga–Se glasses, but among like tellurides it did worse than assuming none. Other temperatures are unchecked, and many such glasses soften or crystallise below 600 K.", "cautions": ["Some of these results are doubtful; see the notes after them."], "at_300_k_w_per_m_k": 0.18, "along_x_y_and_z_at_300_k_w_per_m_k": [0.166, 0.188, 0.187], "by_temperature_w_per_m_k": {"100 K": 0.162, "150 K": 0.173, "200 K": 0.177, "250 K": 0.179, "300 K": 0.18, "400 K": 0.181, "500 K": 0.182, "600 K": 0.182}, "notes_on_the_results": {"cautions": ["In this cell, some interpolated modes away from Γ are imaginary, and are left out.", "In this cell, halving or doubling the Gaussian changes the value at 300 K by 12%.", "In this cell, halving or doubling the Gaussian changes the value at 100 K by 14%."]}}, "notes_on_the_results": {"remarks": ["4 of the 6 melts showed Bragg peaks at first, and ended amorphous only when cooled again, faster.", "2 of the 6 melts ended with crystallites or stacked layers, and are left out."]}, "run_times": ["r²SCAN+rVV10 relaxation, perturbation theory and Allen–Feldman sums in our DFT code (100 atoms): 819 s on 16 vCPUs (AMD EPYC)."]}